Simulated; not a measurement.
{"formula": "Ba3SrMg4F16", "space_group": "Cm", "property": "phonon spectrum", "method": {"name": "harmonic phonons by finite displacements in r²SCAN", "program": "The DFT code for the forces and phonopy 4.13 for the interpolation, with our own scripts for the force constants and sums", "known_error": "In our tests of r²SCAN on insulators without moments, the highest optical frequency at Γ, without any longitudinal shift, was typically 1.3% from the measured one (91 crystals) and the entropy at 298 K 1.2% (62), with nine in ten within about 6 and 4%, but one soft polar mode was 30% too low."}, "notes": ["The force constants are from frozen waves at 6 distinct wavevectors, on a superlattice that is at least 8 Å across.", "The LO–TO splitting is from Born charges and ε∞ found by perturbation theory with r²SCAN.", "The optical frequencies at Γ are without the shift of the longitudinal modes.", "The sums over the modes are given whether or not the crystal survives to each temperature, and leave out anharmonicity and thermal expansion.", "An instability between the calculated wavevectors could be missed, as could a weak one to a uniform strain.", "The Debye temperature is that of a Debye spectrum with the same mean frequency, and can lie far from the usual one, which rests on the sound waves.", "The dispersion's lines are in the reciprocal axes of the conventional cell, and run from Γ up to the wave that doubles the primitive cell. A point with * is interpolated, which is least sure for the lowest branches, and can make a real mode imaginary. At ζ = 0 the longitudinal modes have their shift for that direction. On a superlattice under 10 Å across, a low mode with * can be off by half or more, as one was in our test of HfVGe.", "Wavevectors q are in the reciprocal axes of the conventional cell.", "The remaining notes are on the crystal's structure and ground state.", "The gap of a halide in r²SCAN is typically 25 to 35% too narrow, by our tests."], "caution": "Some of these results are doubtful; see the notes after them.", "values": {"has_imaginary_modes": null, "highest_frequency_cm-1": 577, "optical_frequencies_at_gamma_cm-1": [45, 62, 66, 82, 82, 84, 88, 93, 97, 102, 112, 120, 124, 129, 142, 147, 154, 161, 162, 164, 177, 187, 189, 192, 192, 199, 208, 214, 215, 217, 224, 229, 231, 236, 239, 245, 260, 265, 266, 266, 274, 281, 290, 293, 296, 305, 307, 309, 313, 334, 342, 347, 353, 365, 391, 395, 397, 400, 408, 416, 426, 456, 473, 484, 488, 512, 515, 537, 547], "highest_longitudinal_frequency_at_gamma_cm-1": 577, "frequencies_at_zone_boundary_cm-1": {"q = (1/2, 1/2, 0)": [11, 34, 41, 61, 65, 83, 88, 94, 95, 100, 114, 119, 124, 126, 129, 135, 142, 148, 150, 155, 162, 172, 174, 175, 179, 201, 208, 212, 220, 222, 224, 232, 236, 237, 240, 247, 255, 265, 270, 274, 280, 284, 287, 292, 294, 299, 302, 305, 310, 318, 324, 325, 340, 347, 351, 358, 376, 380, 382, 395, 414, 417, 425, 443, 450, 464, 466, 477, 496, 503, 526, 535], "q = (1/2, 1/2, 1/2)": [18, 29, 46, 58, 65, 85, 86, 93, 95, 105, 112, 119, 121, 125, 129, 140, 143, 145, 149, 159, 163, 163, 174, 176, 187, 189, 211, 214, 221, 223, 227, 229, 236, 239, 245, 246, 257, 262, 269, 272, 281, 284, 285, 290, 296, 299, 300, 306, 313, 317, 324, 327, 343, 344, 349, 355, 372, 375, 398, 399, 410, 411, 428, 433, 455, 466, 472, 473, 496, 502, 526, 535], "q = (0, 0, 1/2)": [38, 43, 55, 58, 58, 66, 76, 78, 82, 87, 89, 90, 106, 114, 120, 121, 124, 139, 157, 159, 161, 166, 170, 174, 180, 184, 198, 199, 201, 211, 216, 218, 221, 225, 230, 234, 235, 241, 249, 255, 262, 264, 278, 280, 282, 283, 291, 292, 306, 311, 319, 321, 335, 343, 352, 354, 391, 394, 394, 397, 400, 401, 416, 420, 470, 477, 486, 501, 512, 538, 543, 563], "q = (1, 0, 1/2)": [40, 46, 52, 59, 64, 65, 81, 82, 88, 88, 90, 93, 106, 108, 113, 120, 123, 139, 152, 155, 166, 167, 170, 176, 184, 187, 192, 198, 206, 212, 215, 216, 217, 219, 233, 234, 236, 238, 256, 261, 262, 262, 273, 277, 281, 284, 292, 293, 306, 308, 318, 322, 336, 340, 352, 355, 391, 394, 394, 396, 398, 400, 418, 426, 463, 484, 485, 499, 509, 528, 550, 570], "q = (1, 0, 0)": [46, 55, 56, 60, 62, 65, 80, 81, 86, 90, 92, 97, 108, 114, 116, 122, 123, 144, 147, 151, 157, 162, 164, 177, 183, 187, 195, 198, 202, 209, 211, 216, 219, 220, 225, 230, 242, 246, 251, 254, 256, 259, 267, 273, 280, 288, 292, 293, 313, 318, 321, 327, 338, 346, 354, 361, 378, 391, 395, 397, 401, 408, 417, 438, 456, 474, 482, 488, 516, 533, 544, 574]}, "dispersion_cm-1": {"(ζ, 0, 0)": {"ζ = 0": [0, 0, 0, 54, 66, 81, 82, 83, 84, 88, 93, 98, 102, 120, 124, 128, 136, 142, 147, 155, 161, 164, 177, 179, 187, 190, 191, 194, 199, 209, 215, 216, 217, 224, 229, 231, 236, 239, 245, 260, 265, 266, 267, 274, 281, 290, 293, 299, 305, 309, 312, 319, 335, 342, 347, 354, 384, 391, 395, 397, 400, 408, 416, 447, 460, 473, 487, 488, 513, 535, 538, 576], "ζ = 1/2*": [28, 31, 47, 55, 65, 76, 78, 82, 86, 88, 91, 95, 106, 119, 121, 124, 132, 143, 149, 151, 161, 162, 172, 179, 187, 187, 191, 193, 200, 209, 213, 219, 219, 220, 229, 234, 235, 241, 248, 260, 262, 262, 264, 273, 280, 291, 293, 293, 311, 314, 316, 322, 338, 344, 351, 357, 381, 391, 395, 397, 400, 408, 417, 442, 458, 474, 484, 489, 514, 534, 542, 575], "ζ = 1": [46, 55, 56, 60, 62, 65, 80, 81, 86, 90, 92, 97, 108, 114, 116, 122, 123, 144, 147, 151, 157, 162, 164, 177, 183, 187, 195, 198, 202, 209, 211, 216, 219, 220, 225, 230, 242, 246, 251, 254, 256, 259, 267, 273, 280, 288, 292, 293, 313, 318, 321, 327, 338, 346, 354, 361, 378, 391, 395, 397, 401, 408, 417, 438, 456, 474, 482, 488, 516, 533, 544, 574]}, "(0, ζ, 0)": {"ζ = 0": [0, 0, 0, 45, 62, 66, 82, 82, 83, 89, 93, 97, 102, 112, 124, 125, 129, 147, 153, 154, 161, 162, 164, 177, 187, 189, 191, 192, 200, 208, 214, 216, 222, 224, 231, 231, 236, 239, 245, 260, 265, 266, 266, 280, 289, 293, 296, 305, 307, 309, 313, 334, 342, 347, 353, 360, 365, 391, 396, 397, 408, 416, 426, 456, 473, 483, 484, 488, 512, 515, 537, 547], "ζ = 1/2*": [11, 33, 41, 61, 65, 82, 87, 94, 95, 104, 116, 118, 122, 125, 127, 134, 145, 148, 149, 159, 163, 168, 171, 173, 184, 202, 206, 213, 220, 223, 226, 227, 231, 235, 244, 253, 259, 265, 267, 276, 278, 281, 286, 288, 295, 300, 304, 305, 313, 318, 323, 324, 340, 345, 350, 356, 379, 380, 383, 390, 414, 424, 425, 440, 449, 465, 466, 477, 496, 503, 526, 535], "ζ = 1": [46, 55, 56, 60, 62, 65, 80, 81, 86, 90, 92, 97, 108, 114, 116, 122, 123, 144, 147, 151, 157, 162, 164, 177, 183, 187, 195, 198, 202, 209, 211, 216, 219, 220, 225, 230, 242, 246, 251, 254, 256, 259, 267, 273, 280, 288, 292, 293, 313, 318, 321, 327, 338, 346, 354, 361, 378, 391, 395, 397, 401, 408, 417, 438, 456, 474, 482, 488, 516, 533, 544, 574]}, "(0, 0, ζ)": {"ζ = 0": [0, 0, 0, 48, 65, 66, 82, 83, 84, 88, 94, 97, 103, 120, 123, 125, 130, 142, 147, 154, 162, 164, 171, 187, 188, 191, 192, 198, 199, 208, 215, 217, 224, 225, 229, 231, 236, 239, 245, 260, 265, 266, 267, 274, 281, 290, 293, 299, 305, 309, 311, 313, 337, 344, 347, 363, 388, 391, 395, 397, 400, 408, 416, 432, 461, 481, 484, 494, 515, 532, 544, 570], "ζ = 1/4*": [24, 30, 38, 49, 65, 70, 74, 80, 81, 88, 90, 100, 106, 113, 119, 124, 132, 139, 152, 156, 161, 165, 170, 184, 184, 186, 194, 199, 200, 210, 213, 219, 224, 225, 228, 231, 237, 242, 244, 260, 261, 265, 271, 276, 281, 290, 293, 293, 306, 311, 315, 317, 336, 343, 348, 360, 389, 391, 395, 397, 400, 407, 414, 427, 467, 476, 486, 497, 515, 535, 543, 567], "ζ = 1/2": [38, 43, 55, 58, 58, 66, 76, 78, 82, 87, 89, 90, 106, 114, 120, 121, 124, 139, 157, 159, 161, 166, 170, 174, 180, 184, 198, 199, 201, 211, 216, 218, 221, 225, 230, 234, 235, 241, 249, 255, 262, 264, 278, 280, 282, 283, 291, 292, 306, 311, 319, 321, 335, 343, 352, 354, 391, 394, 394, 397, 400, 401, 416, 420, 470, 477, 486, 501, 512, 538, 543, 563]}}, "density_of_states": {"bin_width_cm-1": 40, "percent_of_modes": [2, 7, 10, 10, 8, 12, 10, 10, 8, 6, 5, 4, 4, 3, 0]}, "mean_frequency_cm-1": 256, "mean_frequency_by_element_cm-1": {"Ba": 103, "Sr": 122, "Mg": 353, "F": 269}, "debye_temperature_of_the_mean_frequency_K": 491, "widest_gap_cm-1": 0, "zero_point_energy_meV_per_atom": 47.6, "vibrational_free_energy_meV_per_atom": {"50 K": 47, "100 K": 45, "200 K": 31, "298 K": 9, "600 K": -100, "1000 K": -302}, "vibrational_entropy_J_per_K_mol_atoms": {"50 K": 2.5, "100 K": 7.6, "200 K": 17.9, "298 K": 25.9, "600 K": 42.0, "1000 K": 54.4}, "isochoric_heat_capacity_J_per_K_mol_atoms": {"50 K": 4.5, "100 K": 10.9, "200 K": 18.5, "298 K": 21.5, "600 K": 24.0, "1000 K": 24.6}, "isochoric_specific_heat_at_298_K_J_per_g_K": 0.573, "mean_on_site_force_constant_N_per_m": {"Ba": 118, "Sr": 101, "Mg": 203, "F": 96}, "rms_displacement_along_one_axis_at_298_K_Å": null, "rms_displacement_along_one_axis_at_0_K_Å": null, "rms_displacement_by_axis_at_298_K_Å": null}, "structure": {"cell": {"a": 18.437, "b": 4.078, "c": 11.54, "beta": 128.23}, "sites": [["Ba", "2a", 0, 0, 0], ["Ba", "2a", 0.0045, 0, 0.5017], ["Ba", "2a", 0.2978, 0, 0.0508], ["Sr", "2a", 0.3107, 0, 0.5657], ["Mg", "2a", 0.5651, 0, 0.7959], ["Mg", "2a", 0.5645, 0, 0.2948], ["Mg", "2a", 0.7357, 0, 0.2246], ["Mg", "2a", 0.7368, 0, 0.7118], ["F", "2a", 0.0662, 0, 0.2939], ["F", "2a", 0.0724, 0, 0.7984], ["F", "2a", 0.2303, 0, 0.212], ["F", "2a", 0.2334, 0, 0.6995], ["F", "2a", 0.4524, 0, 0.5863], ["F", "2a", 0.4513, 0, 0.0855], ["F", "2a", 0.4791, 0, 0.8396], ["F", "2a", 0.482, 0, 0.3459], ["F", "2a", 0.6193, 0, 0.1908], ["F", "2a", 0.6258, 0, 0.6991], ["F", "2a", 0.6745, 0, 0.0031], ["F", "2a", 0.676, 0, 0.4977], ["F", "2a", 0.8095, 0, 0.4383], ["F", "2a", 0.8153, 0, 0.9257], ["F", "2a", 0.846, 0, 0.2355], ["F", "2a", 0.8474, 0, 0.7217]], "relaxed_in": "r²SCAN", "starting_structure": "a calculated one from the Materials Project"}, "ground_state": {"method": "r²SCAN", "program": "dft", "energy_above_hull_meV_per_atom": 14, "magnetic_order": "none"}, "notes_on_the_results": {"notes": ["The zone's boundary is listed only where a wave doubles the cell. The softest mode there has 71% of its kinetic energy on Ba and 28% on F, and moves the atoms mostly along a. Ba moves furthest.", "The spectrum has no gap wider than 6 cm⁻¹.", "A mode at Γ or on the zone's boundary is too soft, beside the calculation's noise, to be sure of its frequency or that it's real, so the displacements are unsettled and may be far off, and the sums at 50 to 200 K are less sure than the rest."]}, "run_times": {"this_property": ["r²SCAN single point, 97 runs (24 atoms, 24 k-points): 13 to 23 s each on 4 vCPUs (AMD EPYC), summing to 30 min.", "r²SCAN single point, 288 runs (48 atoms, 12 k-points): 8 to 29 s each on 16 vCPUs, summing to 64 min.", "r²SCAN DFPT permittivity and Born charges with their ground state (24 atoms, 24 k-points, further k-points of its own for the field's response): 35 s on 16 vCPUs (Intel Xeon).", "phonopy, phonon spectrum and thermal properties from given force constants (24 atoms): 30 s on 4 vCPUs (Intel Xeon).", "phonopy, phonon density of states from given force constants (24 atoms): 12 s on 4 vCPUs (Intel Xeon).", "phonopy, phonon dispersion from given force constants (24 atoms): 2 s on 4 vCPUs (Intel Xeon).", "Together these used 19 vCPU-hours."]}}